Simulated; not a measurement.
{"film": "amorphous In–Ga–Zn oxide (In:Ga:Zn = 3:1:2)", "defect": "an oxygen vacancy", "method": "Plane-wave PAW DFT in VASP 6.6.1, with the potentials In_d, Ga_d_GW, Zn, O and H, at 450 eV, in a periodic amorphous cell of about 72 metal atoms, made self-consistent at the one k-point (¼, ¼, ¼). Each run begins with a rough one in PBEsol, which in a charged cell gives a BRMIX warning, as it starts from neutral atoms. Every run is a single point at a structure that r²SCAN relaxed in our DFT code, in a cell that a learned potential had quenched. A defect's structure is a minimum from a search about one site. It needn't be the lowest there, nor its charge the stable one. The cell has one defect for about 100 O, and a uniform background cancels any charge. Its O are matched to the perfect film's by the least movement, which also names any vacant site, and a distance from the defect is from the nearest of that site and its H. r²SCAN and LAK are meta-GGAs, and HSE06 is a screened hybrid. A quadrupole coupling, as NMR sees it, is C_Q = eQV_zz/h, where V_zz is the largest principal value in size of the electric field gradient at the nucleus, with the atoms at rest and no spin. η is that tensor's asymmetry, from 0 to 1, and near 1 the sign of C_Q means little. Q is 2.85783 for ²H, −25.58 for ¹⁷O, 772 for ¹¹⁵In, 107 for ⁷¹Ga and 122 for ⁶⁷Zn, in mb (Pyykkö, Mol. Phys. 116, 1328, 2018), the last good to 8%. The cores are frozen, so their polarisation is left out. The atoms described are any H, any hydroxyl's O, the nearest metal to any H on metal and, where electrons are trapped, the nearby metal or pair of metals whose spheres gain most s electrons in r²SCAN. Beside an H, those must also match the metals that hold the electrons in our DFT code. If that leaves no O or no metal, the most changed one is added, which is that within 4 Å whose 1s level the defect moves most, up or down. In, Ga and Zn count as bonded to O within 2.65, 2.35 and 2.5 Å, and to H within 2.45, 2.2 and 2.25, and H to O within 1.3.", "film's_making": "The film is modelled by 7 cubic, periodic and stoichiometric cells of 168 atoms, with no surface and no hydrogen of their own. A learned potential cooled each from a melt, at 10 K/ps from 1,900 to 700 K, at no pressure. 1 more of this film's cells was dropped for beginning to crystallise. r²SCAN relaxed the cells to zero pressure, though a cube keeps a shear stress of about 1 GPa, and aged them: it put a vacancy (neutral, and +2) or a proton at each O, or a hydride beside each metal atom, relaxed, undid that and relaxed again, and kept any form that was over 0.04 eV lower with no O–O or metal–metal bond. A wider search can still find lower ones. A sputtered or ALD film isn't made so, and its structure may differ.", "known_errors": "Against PySCF's r²SCAN with all electrons in 11 small molecules, the gradients at In, Ga and Zn were on average 10 to 12% too small with the usual potentials, and 2 to 4% with semicore ones, which free the next s and p shells. With either they were about 4% too small at O, and 3% too large at H. In four cells of amorphous InGaZnO₄, semicore potentials raised In's by 10%, Ga's by 9% and Zn's by 4%. No value here is corrected for that. In five defects' cells with the usual potentials, a cutoff of 600 eV or four k-points moved an element's in r²SCAN by under 1% on average. No larger cell was tried, and no second code has repeated a film.", "lab_check": "Against seven measured couplings of Zn, Ga and O in crystalline oxides and hydroxides, r²SCAN's median miss was 20%, which misses our bar of 15%, LAK's 20% and HSE06's 18%. r²SCAN's were 20 to 26% too small at three Ga, 43% at the one Zn, and up to 17% too large at three O. With semicore potentials, which we tried afterwards, its median miss was 18%. We found none at In or H, or in a film.", "series": "Quadrupole couplings: oxygen vacancies in amorphous In–Ga–Zn oxide (In:Ga:Zn = 3:1:2)", "cell": {"name": "cell 6, site 90", "atoms_with_no_defect": "In36 Ga12 Zn24 O96", "side_Å": 12.86, "film's_density_g/cm³": 6.19}, "charge": "0", "metals_about_the_vacant_site_in_the_perfect_film": "In3", "atoms_within_4_Å_of_the_defect_or_described_below,_by_their_numbers_in_this_cell,_xyz_in_Å": "the vacant site: 0.00 0.00 0.00; In 26: 0.21 1.77 0.54; In 9: 1.52 -1.13 -0.32; In 2: -1.69 0.41 -1.45; O 132: -2.07 -1.47 -0.56; O 126: 1.15 2.37 -1.28; O 150: -1.82 2.26 -0.62; O 149: 3.21 0.19 -0.21; O 117: -0.52 0.63 -3.21; O 111: 2.14 -0.76 -2.43; O 159: 0.83 -3.03 -1.22; Zn 65: 1.63 1.18 -2.86; Zn 63: -1.12 -3.05 -1.28; O 130: 2.00 2.35 1.75; O 78: 2.48 -2.40 1.05; O 161: -1.26 0.87 3.46; Zn 57: 3.05 2.34 -0.40; O 102: 2.78 -0.05 2.75; Ga 40: -3.47 -1.71 0.62; O 136: -0.34 3.56 1.64; O 140: -3.51 -0.33 1.88", "nuclei": [{"nucleus": "¹⁷O of atom 117", "is": "the most changed O within 4 Å", "neighbours_(and_how_many_O_each_metal_has)": "Ga at 1.92 Å (5 O), Zn at 2.07 Å (4 O), In at 2.12 Å (4 O), Zn at 2.25 Å (5 O)", "from_the_defect_Å": 3.31, "in_the_perfect_film": "Ga at 1.92 Å (5 O), Zn at 2.07 Å (4 O), In at 2.14 Å (5 O), Zn at 2.22 Å (5 O)", "moved_from_there_Å": 0.01, "in_the_perfect_film_in_r²SCAN": {"C_Q_MHz": 3.1, "η": 0.62}, "C_Q_MHz": {"r²SCAN": 3.41, "LAK": 3.26, "HSE06": 3.51}, "η": {"r²SCAN": 0.87, "LAK": 0.83, "HSE06": 0.9}}, {"nucleus": "¹¹⁵In of atom 26", "is": "a metal with a share of the trapped electrons", "neighbours": "O at 2.13, 2.17, 2.23 and 2.39 Å; nearest metal Zn at 3.05 Å", "from_the_defect_Å": 1.87, "in_the_perfect_film": "O at 2.09, 2.10, 2.12, 2.19 and 2.26 Å; nearest metal Zn at 3.06 Å", "moved_from_there_Å": 0.24, "s_electrons_gained_in_r²SCAN": 0.09, "in_the_perfect_film_in_r²SCAN": {"C_Q_MHz": -233, "η": 0.54}, "C_Q_MHz": {"r²SCAN": -143, "LAK": -149, "HSE06": -153}, "η": {"r²SCAN": 0.23, "LAK": 0.27, "HSE06": 0.23}}, {"nucleus": "¹¹⁵In of atom 9", "is": "a metal with a share of the trapped electrons", "neighbours": "O at 2.10, 2.14, 2.21 and 2.22 Å; nearest metal Zn at 3.10 Å", "from_the_defect_Å": 1.92, "in_the_perfect_film": "O at 2.08, 2.10, 2.12, 2.18 and 2.19 Å; nearest metal Zn at 3.04 Å", "moved_from_there_Å": 0.18, "s_electrons_gained_in_r²SCAN": 0.07, "in_the_perfect_film_in_r²SCAN": {"C_Q_MHz": 127, "η": 0.55}, "C_Q_MHz": {"r²SCAN": 140, "LAK": 126, "HSE06": 143}, "η": {"r²SCAN": 0.44, "LAK": 0.47, "HSE06": 0.46}}], "other_atoms_within_4_Å": {"columns": "the atom (and its neighbours), its distance from the defect in Å, C_Q in MHz in the perfect film in r²SCAN, the same here in r²SCAN, LAK and HSE06, and η here in r²SCAN", "rows": ["In 2 (4 O, was 5 O) 2.27 116 -167 -164 -178 0.65", "O 132 (InGaZn, was InGaZn2) 2.60 3.97 5.09 4.79 5.28 0.69", "O 126 (In2Zn2) 2.93 2.72 2.67 2.54 2.80 0.49", "O 150 (In3Zn) 2.97 -1.71 -2.72 -2.45 -2.87 0.56", "O 149 (In2GaZn) 3.22 -2.02 1.89 1.71 1.99 0.90", "O 111 (In2Zn2) 3.32 2.41 2.75 2.67 2.74 0.53", "O 159 (In2Zn2) 3.37 1.61 -2.04 -1.91 -2.20 0.47", "Zn 65 (5 O) 3.49 -6.7 -6.7 -7.0 7.0 0.97", "Zn 63 (4 O) 3.50 -20.2 21.0 21.4 21.4 0.91", "O 130 (In2Zn2) 3.54 3.82 3.94 3.82 4.02 0.42", "O 78 (InGaZn) 3.61 5.11 5.23 4.90 5.44 0.86", "O 161 (InGaZn) 3.78 3.97 3.93 3.61 4.15 0.59", "Zn 57 (6 O) 3.86 15.8 14.9 15.3 14.9 0.21", "O 102 (GaZn3) 3.91 -3.28 -3.32 -3.30 -3.38 0.69", "Ga 40 (4 O) 3.92 8.6 9.6 9.8 10.2 0.85", "O 136 (In2GaZn) 3.94 4.31 4.14 3.96 4.26 0.90", "O 140 (InGa2) 4.00 5.17 5.16 4.81 5.38 0.32"]}, "run_times": ["r²SCAN ground state, with core levels and field gradients, in VASP, 2 runs (167 to 168 atoms): 664 to 914 s each on 16 vCPUs (AMD EPYC, Intel Xeon).", "LAK ground state, with core levels and field gradients, in VASP (167 atoms): 639 s on 16 vCPUs (Intel Xeon).", "HSE06 ground state, with core levels and field gradients, in VASP (167 atoms): 3,098 s on 16 vCPUs (Intel Xeon)."]}